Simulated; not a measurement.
{"material": "amorphous C₃₉Si₃₃N₂₈ at 3.075 g/cm³", "family": "covalent amorphous films", "design": {"base": "Si", "second": "N", "second_percent": 28, "third": "C", "third_percent": 39, "fourth": null, "fourth_percent": 0, "packing": 103}, "nominal_atomic_percent": {"C": 39.0, "N": 28.0, "Si": 33.0}, "method": "One cell of this glass, which learned potentials quenched from the melt and DFT then relaxed. One cell's values scatter about the glass's. Springs hindered gas molecules from forming while it was hot, and where there is Si they also hinder any O from bonding to C or H. The density is an input. So fast a quench leaves far more dangling bonds than a real film has, and the composition may really crystallise or unmix. VASP then calculated the cells in r²SCAN+rVV10 at one k-point, without spin. A cell counts as relaxed if no force is over 0.15 eV/Å. A learned potential proposes how the ions follow a strain or a field, and directions in which it slides are pinned. That can leave one cell's modulus a fifth too high. The moduli are Voigt's averages, an upper bound. Neighbours are counted within 0.4 Å of the sum of their covalent radii but not across four-membered rings, and their means are over the atoms other than hydrogen. The mean bond length averages each kind of bond's median, and leaves out bonds to hydrogen. The formation energy is from the elements' crystals and molecules, whose runs had their own cutoff and k-meshes, with no correction. The electrons' responses are plain r²SCAN's. The spectrum is of independent electrons on a finer mesh, with the empty bands raised by HSE06's shift. The index is at 633 nm, from ε∞ in a finite field, with that spectrum's dispersion. A defect's absorption can pull a cell's index below √ε∞.", "check_against_measurements": {"summary": "Against measurements on deposited films, at their measured densities, this method's mean error, and its root-mean-square error in a change, were: Young's modulus 15% high and 31% (9 cases, and 4 with no value); index 31% high and 76% (10 cases, and 7 with no value); dielectric constant κ 4% low and 23% (13 cases, and 1 with no value). Over amorphous materials of all sorts, they were 1% high and 2% for 50 bond lengths, and 1% high and 13% for 53 coordination numbers. The index did no better than predicting no change. No formation energy or thermal conductivity was compared.", "properties": {"Young's modulus": {"bar": "missed, with an error in a change of 31%, against a bar of 22% and 143% for predicting no change", "least_change_taken_as_resolved": "37%"}, "dielectric constant κ": {"bar": "missed, with an error in a change of 23%, against a bar of 15% and 40% for predicting no change", "least_change_taken_as_resolved": "27%"}, "mean bond length": {"bar": "missed, with an error in a change of 2.7% among films, against a bar of 2% and 22% for predicting no change", "least_change_taken_as_resolved": "4%"}, "mean coordination number": {"bar": "missed, with an error in a change of 13% (15% among films), against a bar of 10% and 69% for predicting no change", "least_change_taken_as_resolved": "17%"}}, "failed": {"refractive index": "an error in a change of 76%, against a bar of 3.5% and 18% for predicting no change"}}, "atoms_in_the_cell": {"C": 39, "N": 28, "Si": 33}, "density_g_per_cm3": 3.075, "youngs_modulus_gpa": 297.119, "mean_coordination": 3.5, "mean_bond_length_angstrom": 1.701, "formation_energy_ev_per_atom": -0.248, "pressure_gpa": 5.661, "bulk_modulus_gpa": 203.462, "shear_modulus_gpa": 118.222, "hse06_gap_between_levels_at_gamma_ev": 0.331, "failures": ["It gave no response to a field. Its gap in r²SCAN is under 0.25 eV, which is too narrow for a finite field."], "structure_from_the_learned_potential": {"cubic_cell_side_angstrom": 9.883, "positions_angstrom": {"C": [[1.587, 9.745, 7.553], [2.27, 2.436, 1.918], [8.237, 6.038, 6.65], [2.71, 6.673, 9.514], [3.735, 7.998, 7.728], [0.383, 8.852, 0.487], [0.002, 9.307, 3.177], [7.345, 3.992, 4.876], [1.231, 9.811, 1.148], [3.311, 6.667, 2.077], [6.164, 8.905, 3.602], [4.709, 7.294, 1.841], [8.569, 6.766, 7.929], [0.956, 0.201, 2.484], [1.29, 9.358, 6.027], [3.705, 7.518, 9.093], [2.641, 3.743, 2.02], [2.82, 5.964, 0.892], [8.593, 8.053, 5.292], [9.233, 2.348, 2.957], [6.967, 6.777, 6.371], [5.106, 2.936, 0.812], [4.807, 8.368, 5.546], [7.211, 7.882, 5.555], [2.598, 8.978, 5.884], [6.076, 8.48, 4.913], [9.696, 7.85, 1.264], [3.591, 8.801, 4.963], [0.249, 7.859, 2.736], [7.192, 8.526, 2.661], [5.64, 6.459, 6.894], [9.78, 7.441, 8.048], [8.015, 1.554, 3.393], [7.562, 7.129, 2.41], [8.49, 6.926, 1.015], [4.712, 7.616, 6.765], [2.814, 8.883, 7.269], [2.616, 4.6, 0.894], [9.176, 6.649, 5.477]], "N": [[8.542, 0.17, 8.098], [0.323, 4.141, 5.132], [4.659, 9.779, 1.044], [0.341, 2.182, 9.724], [6.545, 8.419, 9.427], [3.421, 4.031, 3.125], [3.163, 1.792, 9.272], [2.074, 6.368, 4.371], [2.12, 2.046, 4.755], [6.346, 5.553, 9.561], [3.25, 8.905, 3.612], [1.689, 2.972, 7.326], [3.939, 4.441, 8.348], [9.488, 5.15, 2.69], [4.086, 1.782, 6.627], [8.173, 3.748, 0.623], [6.221, 3.786, 7.317], [3.862, 4.244, 5.614], [6.148, 4.603, 2.312], [0.321, 4.956, 9.338], [5.074, 5.992, 4.158], [5.151, 2.282, 3.993], [5.909, 1.108, 8.713], [8.827, 3.053, 7.502], [1.752, 5.617, 6.991], [6.871, 1.434, 6.175], [9.569, 1.318, 5.696], [7.985, 0.801, 0.811]], "Si": [[2.676, 1.448, 7.599], [5.699, 2.019, 7.258], [8.909, 2.252, 1.035], [1.317, 1.795, 3.227], [5.505, 5.125, 8.151], [8.129, 0.093, 2.393], [9.214, 5.143, 0.957], [4.803, 1.295, 0.131], [1.187, 6.24, 8.492], [9.014, 3.968, 3.831], [0.102, 9.137, 8.548], [0.923, 5.774, 5.495], [3.466, 5.632, 3.72], [2.893, 4.379, 7.024], [5.555, 4.991, 5.437], [0.247, 3.404, 8.559], [7.838, 4.16, 6.627], [7.441, 6.952, 9.383], [8.986, 6.64, 3.528], [4.991, 3.366, 2.631], [6.836, 2.198, 4.577], [4.651, 8.992, 2.598], [9.681, 9.538, 5.006], [2.08, 7.599, 3.117], [3.76, 2.567, 5.026], [6.535, 4.159, 0.723], [1.777, 1.519, 0.498], [4.996, 8.19, 0.29], [0.833, 2.621, 5.745], [7.268, 0.12, 9.257], [3.625, 3.561, 9.736], [8.431, 1.417, 6.931], [5.942, 6.249, 2.69]]}}, "structure_relaxed_by_dft": {"cubic_cell_side_angstrom": 9.883, "positions_angstrom": {"C": [[1.591, 9.771, 7.556], [2.277, 2.444, 1.927], [8.269, 5.965, 6.634], [2.689, 6.688, 9.514], [3.725, 7.981, 7.733], [0.402, 8.85, 0.491], [0.012, 9.306, 3.161], [7.327, 3.972, 4.867], [1.303, 9.771, 1.15], [3.325, 6.657, 2.084], [6.175, 8.911, 3.607], [4.709, 7.298, 1.837], [8.492, 6.797, 7.862], [0.988, 0.196, 2.472], [1.317, 9.362, 6.022], [3.703, 7.499, 9.087], [2.622, 3.755, 2.034], [2.804, 5.969, 0.899], [8.622, 7.992, 5.23], [9.254, 2.35, 2.951], [7.026, 6.823, 6.471], [5.079, 2.958, 0.812], [4.837, 8.362, 5.557], [7.249, 7.875, 5.568], [2.617, 8.951, 5.898], [6.105, 8.463, 4.916], [9.702, 7.86, 1.263], [3.612, 8.762, 4.964], [0.271, 7.864, 2.736], [7.156, 8.533, 2.615], [5.658, 6.451, 6.893], [9.728, 7.484, 7.984], [8.01, 1.546, 3.409], [7.573, 7.138, 2.388], [8.481, 6.936, 1.016], [4.725, 7.611, 6.775], [2.801, 8.866, 7.281], [2.53, 4.61, 0.901], [9.18, 6.571, 5.466]], "N": [[8.526, 0.202, 8.111], [0.325, 4.117, 5.12], [4.642, 9.792, 1.046], [0.34, 2.199, 9.729], [6.539, 8.438, 9.427], [3.429, 4.04, 3.12], [3.152, 1.801, 9.273], [2.067, 6.355, 4.362], [2.135, 2.024, 4.771], [6.335, 5.559, 9.571], [3.254, 8.896, 3.63], [1.69, 2.986, 7.327], [3.942, 4.442, 8.36], [9.483, 5.157, 2.678], [4.085, 1.778, 6.642], [8.163, 3.758, 0.605], [6.225, 3.77, 7.325], [3.878, 4.236, 5.62], [6.153, 4.598, 2.33], [0.293, 4.985, 9.306], [5.099, 5.992, 4.157], [5.137, 2.255, 3.998], [5.894, 1.121, 8.723], [8.832, 3.045, 7.497], [1.771, 5.611, 6.976], [6.866, 1.436, 6.176], [9.586, 1.303, 5.709], [7.977, 0.823, 0.804]], "Si": [[2.671, 1.475, 7.602], [5.702, 2.014, 7.261], [8.9, 2.273, 1.045], [1.303, 1.79, 3.242], [5.511, 5.118, 8.15], [8.116, 0.11, 2.393], [9.204, 5.159, 0.951], [4.791, 1.311, 0.135], [1.145, 6.281, 8.439], [8.996, 3.974, 3.814], [0.071, 9.147, 8.554], [0.928, 5.742, 5.487], [3.481, 5.644, 3.724], [2.905, 4.381, 7.031], [5.566, 4.991, 5.443], [0.235, 3.418, 8.562], [7.834, 4.136, 6.61], [7.434, 6.959, 9.363], [8.982, 6.663, 3.54], [4.996, 3.348, 2.64], [6.838, 2.179, 4.56], [4.659, 8.998, 2.6], [9.674, 9.522, 5.004], [2.077, 7.59, 3.111], [3.769, 2.549, 5.041], [6.525, 4.165, 0.733], [1.761, 1.511, 0.504], [5.002, 8.193, 0.289], [0.831, 2.613, 5.743], [7.253, 0.139, 9.264], [3.583, 3.582, 9.759], [8.422, 1.416, 6.925], [5.961, 6.248, 2.68]]}}, "run_times": ["melt and quenches on learned NEPs in LAMMPS, and an anneal on PET-MAD-S 1.6, 6 runs (100 atoms): 2,754 to 2,842 s each on 4 vCPUs (Intel Xeon).", "r²SCAN+rVV10 relaxation in VASP, 5 runs (100 atoms): 392 to 563 s each on 16 vCPUs (AMD EPYC, Intel Xeon).", "r²SCAN response to a field in VASP, 2 runs (100 atoms): 802 to 1,698 s each on 16 vCPUs (AMD EPYC, Intel Xeon).", "r²SCAN+rVV10 force constants in VASP, with no result: 340 s on 16 vCPUs (AMD EPYC).", "r²SCAN+rVV10 elastic constants in VASP, 5 runs (100 atoms): 531 to 828 s each on 16 vCPUs (AMD EPYC, Intel Xeon).", "HSE06 levels in VASP, 3 runs (100 atoms): 69 to 704 s each on 16 vCPUs (AMD EPYC, Intel Xeon).", "r²SCAN optical spectrum in VASP, 3 runs (100 atoms): 291 to 331 s each on 16 vCPUs (AMD EPYC, Intel Xeon).", "r²SCAN response to a field in VASP, with no result: 47 s on 16 vCPUs (AMD EPYC).", "r²SCAN+rVV10 force constants in VASP (100 atoms): 542 s on 16 vCPUs (AMD EPYC)."]}